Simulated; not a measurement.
{"formula": "MgGe(BO3)2", "space_group": "R-3", "property": "dielectric response", "method": {"name": "r²SCAN perturbation theory, at 0 K", "program": "dft", "known_error": "In our tests against measurements, in r²SCAN, electronic permittivities of main-group and closed-shell compounds were typically 4% too high (65 crystals), and static ones under 20 were 4% off (85, mostly measured at room temperature)."}, "notes": ["The indices and the reflectance, at normal incidence, hold well below the gap and above the vibrations, and the polarisability is by Clausius and Mossotti's relation. A single permittivity is a mean over directions, and the single index and the reflectance follow from the mean electronic permittivity. The principal indices are listed lowest first, and the birefringence is their spread.", "Tensors have x along a and y in the plane of a and b, and a Born tensor is that of the atom at its site's listed position, with a row for each direction of the field.", "The listed frequencies are harmonic, at Γ and transverse, with each degenerate set given once. Stability away from Γ wasn't calculated.", "The remaining notes are on the crystal's structure and ground state.", "The gap in r²SCAN is typically 20 to 30% too narrow, by our tests."], "structure": {"cell": {"a": 4.573, "c": 14.405}, "sites": [["Mg", "3a", 0, 0, 0], ["Ge", "3b", 0, 0, 0.5], ["B", "6c", 0, 0, 0.2418], ["O", "18f", 0.0219, 0.3112, 0.2441]], "relaxed_in": "r²SCAN", "starting_structure": "a calculated one, made by putting other elements into a structure from the Materials Project or the Crystallography Open Database and relaxing it with the learned potential PET-OMat"}, "values": {"static_permittivity": 8.23, "electronic_permittivity": 3.16, "ionic_permittivity": 5.07, "refractive_index": 1.78, "principal_refractive_indices": [1.693, 1.817, 1.817], "birefringence": 0.124, "reflectance_below_the_gap": 0.078, "electronic_polarisability_Å3_per_formula_unit": 8.68, "static_permittivity_tensor": [[8.61, 0, 0], [0, 8.61, 0], [0, 0, 7.47]], "electronic_permittivity_tensor": [[3.3, 0, 0], [0, 3.3, 0], [0, 0, 2.87]], "born_charges_e": [{"site": "Mg", "mean": 2.29, "tensor": [[2.2, 0.02, 0], [-0.02, 2.2, 0], [0, 0, 2.47]]}, {"site": "Ge", "mean": 4.04, "tensor": [[4.3, -0.4, 0], [0.4, 4.3, 0], [0, 0, 3.52]]}, {"site": "B", "mean": 2.25, "tensor": [[2.85, 0.33, 0], [-0.33, 2.85, 0], [0, 0, 1.06]]}, {"site": "O", "mean": -1.81, "tensor": [[-1.61, 0.22, 0.18], [0.32, -2.45, 0.26], [0.13, 0.21, -1.35]]}], "infrared_active_frequencies_cm-1": [273, 291, 314, 377, 406, 454, 705, 713, 964, 1251], "permittivity_that_each_adds": [0.67, 1.2, 0.53, 0.0, 1.63, 0.06, 0.1, 0.26, 0.0, 0.61], "other_optical_frequencies_cm-1": [286, 400, 429, 492, 677, 748, 953, 1250], "highest_polar_longitudinal_frequency_cm-1": 1431}, "ground_state": {"method": "r²SCAN", "program": "dft", "energy_above_hull_meV_per_atom": 0, "magnetic_order": "none"}, "notes_on_the_results": {"notes": ["Of the 5.07 that the ions add to the mean permittivity, 1.63 comes from the vibration at 406 cm⁻¹ (kinetic energy 54% O, 28% Ge and 10% Mg), 1.20 from that at 291 cm⁻¹ (44% O and 44% Mg) and 0.67 from that at 273 cm⁻¹ (42% O, 40% Mg and 17% Ge). The polar vibrations' mean frequency, weighted by what each adds and taken over inverse squares, is 357 cm⁻¹.", "The lowest optical vibration's kinetic energy is 42% O, 40% Mg and 17% Ge, and the highest one's 74% B and 26% O.", "The structure's symmetry forbids piezoelectricity."]}, "run_times": {"this_property": ["r²SCAN DFPT Γ-point phonons, permittivity and Born charges with their ground state (10 atoms, 100 k-points, further k-points of its own for the field's response): 15 s on 16 vCPUs (Intel Xeon)."]}}